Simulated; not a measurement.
{"formula": "Y2SnN", "space_group": "R-3m", "property": "Bader charges", "method": {"name": "r²SCAN, with Bader's analysis of the density", "program": "our DFT code", "known_error": "In our tests on over 100 crystals, our DFT code's and VASP's mean charges of an element differed by 0.01 e in the median, and by about 0.3 e at most, in perchlorates, where our DFT code's match a calculation with all the electrons."}, "notes": ["A Bader charge is not an oxidation state: in a salt it's usually smaller, and in an alloy it also counts how the atoms share the space.", "Our own script averages the atoms' charges, and gives any maximum of the density on a bond between two like atoms of a non-metal or metalloid to those atoms.", "Electrons between the atoms, as in an electride, count as an atom's unless the density has a maximum there.", "The values leave out spin–orbit coupling."], "values": {"mean_charges_e": {"Y": 1.65, "Sn": -1.25, "N": -2.06}, "mean_basin_volumes_Å3": {"Y": 15.6, "Sn": 35.2, "N": 16.7}}, "structure": {"cell": {"a": 3.548, "c": 22.874}, "sites": [["Y", "6c", 0, 0, 0.2241], ["Sn", "3a", 0, 0, 0], ["N", "3b", 0, 0, 0.5]], "relaxed_in": "r²SCAN", "starting_structure": "a calculated one from the Alexandria database"}, "ground_state": {"method": "r²SCAN", "program": "our DFT code", "energy_above_hull_meV_per_atom": 111, "magnetic_order": "none"}, "run_times": {"this_property": ["Our DFT code, r²SCAN single point with Bader charges (4 atoms, 2,700 k-points): 10 s on 4 vCPUs (AMD EPYC)."]}}